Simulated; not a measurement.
{"formula": "K2Cd(CN)4", "space_group": "Fd-3m", "property": "the elastic constants, and the bulk, shear and Young's moduli", "method": {"name": "small strains, starting from the crystal as relaxed in r²SCAN", "program": "VASP 6.6.1", "run_in": "r²SCAN", "as_run": ["VASP strained the relaxed crystal, in r²SCAN."], "in_general": "The cell is strained slightly along each independent direction, its atoms are relaxed, and the elastic constants are read from the stresses, in the ground state's own method and magnetic order. The moduli are Hill's means for a dense polycrystal at 0 K. They say how a perfect crystal gives at first, and nothing of when it yields or breaks. Our DFT code, VASP or ABINIT gives the forces and stresses, and our own scripts fit the constants to them. Outside our DFT code they also relax the atoms, and they correct VASP's stress for its cutoff."}, "notes": ["VASP strained the relaxed crystal, in r²SCAN."], "values": {"bulk_modulus_in_GPa": 17, "shear_modulus_in_GPa": 3, "Young's_modulus_in_GPa": 9}, "structure": {"origin_choice": 2, "cell": {"a": 12.864}, "sites": [["K", "16c", 0, 0, 0], ["Cd", "8b", 0.375, 0.375, 0.375], ["C", "32e", 0.2759, 0.2759, 0.2759], ["N", "32e", 0.2237, 0.2237, 0.2237]], "relaxed_in": "r²SCAN", "starting_structure": "a calculated one from the Materials Project"}, "notes_on_the_results": {"notes": ["Elastic constants in GPa (atoms relaxed under strains of about 1%): C₁₁ = 22.1, C₁₂ = 14.4, C₄₄ = 2.8.", "A polycrystal, by Hill's mean: bulk modulus 17.0 GPa, shear modulus 3.2 GPa, Young's modulus 9.0 GPa, Poisson's ratio 0.41."]}, "run_times": {"this_calculation": ["The learned potential PET-OMat, finite-difference Hessian to precondition DFT's relaxation, 3 runs (22 atoms): 9 to 12 s each on 4 vCPUs, summing to 32 s.", "VASP, r²SCAN relaxation in a fixed cell for the elastic constants, 3 runs (22 atoms, 4×4×4 k-mesh): from 3.5 min (2 steps) to 23 min (10 steps) on 16 vCPUs (AMD EPYC), summing to 44 min.", "Together these used 12 vCPU-hours."]}}